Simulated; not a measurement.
{"formula": "Zr3Mn", "space_group": "P4/mmm", "property": "Bader charges", "method": {"name": "r²SCAN, with Bader's analysis of the density", "program": "our DFT code", "known_error": "In our tests on over 100 crystals, our DFT code's and VASP's mean charges of an element differed by 0.01 e in the median, and by about 0.3 e at most, in perchlorates, where our DFT code's match a calculation with all the electrons."}, "notes": ["Sites are numbered by element in the order of the structure's list, and are given only where an element's atoms differ by 0.05 e or more.", "A Bader charge is not an oxidation state: in a salt it's usually smaller, and in an alloy it also counts how the atoms share the space.", "Our own script averages the atoms' charges, and gives any maximum of the density on a bond between two like atoms of a non-metal or metalloid to those atoms.", "Electrons between the atoms, as in an electride, count as an atom's unless the density has a maximum there.", "The remaining notes are on the crystal's structure and ground state.", "r²SCAN can give a metal moments that are too large, or that the real one lacks, and can choose the wrong order."], "values": {"mean_charges_e": {"Zr": 0.27, "Mn": -0.82}, "charges_of_unlike_sites_e": {"Zr1": 0.09, "Zr2": 0.36}, "mean_basin_volumes_Å3": {"Zr": 21.4, "Mn": 20.8}}, "structure": {"cell": {"a": 3.166, "c": 8.481}, "sites": [["Zr", "1a", 0, 0, 0], ["Zr", "2h", 0.5, 0.5, 0.2712], ["Mn", "1b", 0, 0, 0.5]], "relaxed_in": "r²SCAN", "starting_structure": "a calculated one from the Alexandria database"}, "ground_state": {"method": "r²SCAN", "program": "our DFT code", "energy_above_hull_meV_per_atom": 77, "magnetic_order": "antiferromagnetic"}, "run_times": {"this_property": ["Our DFT code, r²SCAN single point with Bader charges (8 atoms, 484 k-points, spin-polarised): 39 s on 4 vCPUs (AMD EPYC)."]}}